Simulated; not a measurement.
{"formula": "Ba8Sn4S15", "space_group": "Pca2_1", "property": "a calculation that gave no result", "of": "relaxed structure and ground state", "method": {"name": "LAK", "program": "VASP 6.6.1", "in_general": "The crystal is relaxed with density functional theory in VASP, a plane-wave PAW code, using LAK, a meta-GGA functional, with spin. DFT starts from a learned potential's guess (PET-MAD or PET-OMat) where that lies near the starting structure, and from the starting structure too where the guess goes far. A few collinear magnetic orders are tried wherever a moment survives, and the relaxation keeps the starting symmetry unless such an order lowers it. All this is at 0 K, for perfectly ordered crystals, without zero-point energy, spin–orbit coupling, a Hubbard U or long-range dispersion forces. VASP gives the energies, forces and stresses, and our own optimiser moves the atoms and the cell, with the stress corrected for the finite cutoff."}, "notes": ["Its times may leave out other runs that it had begun."], "structure": {"relaxed_in": null, "starting_structure": "a measured one from the Crystallography Open Database", "before_relaxation": {"space_group": "Pca2_1", "cell": {"a": 28.715, "b": 8.508, "c": 25.367}, "sites": [["Ba", "4a", 0.0126, 0.155, 0], ["Ba", "4a", 0.0182, 0.5545, 0.1428], ["Ba", "4a", 0.0201, 0.0617, 0.3128], ["Ba", "4a", 0.0239, 0.3533, 0.4631], ["Ba", "4a", 0.1069, 0.7438, 0.3759], ["Ba", "4a", 0.1172, 0.7947, 0.7213], ["Ba", "4a", 0.1237, 0.4208, 0.9069], ["Ba", "4a", 0.1281, 0.292, 0.7212], ["Ba", "4a", 0.1313, 0.9082, 0.1941], ["Ba", "4a", 0.1314, 0.9448, 0.5412], ["Ba", "4a", 0.1374, 0.394, 0.2546], ["Ba", "4a", 0.1377, 0.7536, 0.0368], ["Ba", "4a", 0.2237, 0.5648, 0.4554], ["Ba", "4a", 0.225, 0.084, 0.9904], ["Ba", "4a", 0.242, 0.4481, 0.1246], ["Ba", "4a", 0.248, 0.9487, 0.3218], ["Sn", "4a", 0.0038, 0.0591, 0.1528], ["Sn", "4a", 0.0069, 0.5638, 0.306], ["Sn", "4a", 0.1179, 0.3267, 0.0725], ["Sn", "4a", 0.122, 0.9118, 0.8902], ["Sn", "4a", 0.1266, 0.4293, 0.5622], ["Sn", "4a", 0.1437, 0.1656, 0.403], ["Sn", "4a", 0.2374, 0.4333, 0.8101], ["Sn", "4a", 0.2435, 0.9207, 0.6379], ["S", "4a", 0.019, 0.2703, 0.8754], ["S", "4a", 0.0418, 0.0651, 0.7185], ["S", "4a", 0.0433, 0.7652, 0.6038], ["S", "4a", 0.0449, 0.5318, 0.7425], ["S", "4a", 0.049, 0.8962, 0.0959], ["S", "4a", 0.0572, 0.7427, 0.8804], ["S", "4a", 0.0585, 0.493, 0.0175], ["S", "4a", 0.0601, 0.207, 0.201], ["S", "4a", 0.0618, 0.3917, 0.348], ["S", "4a", 0.0639, 0.257, 0.5784], ["S", "4a", 0.0655, 0.0273, 0.4373], ["S", "4a", 0.0646, 0.71, 0.2578], ["S", "4a", 0.1063, 0.6027, 0.4906], ["S", "4a", 0.114, 0.0793, 0.9661], ["S", "4a", 0.1334, 0.5503, 0.1401], ["S", "4a", 0.1372, 0.0476, 0.3097], ["S", "4a", 0.143, 0.0451, 0.8121], ["S", "4a", 0.154, 0.5554, 0.6393], ["S", "4a", 0.1642, 0.5537, 0.7987], ["S", "4a", 0.1698, 0.037, 0.6505], ["S", "4a", 0.1839, 0.4257, 0.015], ["S", "4a", 0.1883, 0.7699, 0.9224], ["S", "4a", 0.1893, 0.9266, 0.4327], ["S", "4a", 0.1919, 0.2851, 0.5299], ["S", "4a", 0.1932, 0.0919, 0.1142], ["S", "4a", 0.199, 0.6047, 0.3312], ["S", "4a", 0.2326, 0.2789, 0.8884], ["S", "4a", 0.235, 0.7611, 0.2101], ["S", "4a", 0.2425, 0.7746, 0.5566], ["S", "4a", 0.2443, 0.267, 0.2382]]}}, "notes_on_the_results": {"notes": ["It was stopped before it finished."]}, "run_times": {"this_calculation": ["The learned potential PET-MAD, first guess at the structure, which DFT may not use (216 atoms): 28 s on 4 vCPUs (Intel Xeon).", "VASP, LAK single point, unfinished (216 atoms, 3 k-points, spin-polarised, light settings): 10 h on 32 vCPUs (Intel Xeon).", "Together these used 320 vCPU-hours."]}}